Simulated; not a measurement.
{"formula": "RbCdAuS2", "space_group": "P2/c", "property": "refractive index and optical absorption", "method": {"name": "r²SCAN+rVV10 by independent particles, moved to HSE06's gap, without excitons, local fields, phonons or spin–orbit coupling", "program": "dft", "known_error": "In our tests on 54 crystals with direct gaps over 1.2 eV, it missed the refractive index measured below the gap by 3% on average, while Abbe numbers were about a quarter too high, and absorption near the edge was often only half the measured."}, "notes": ["If p, d or f levels of Au form a band edge, spin–orbit coupling mixes them, which can brighten a weak or forbidden transition, though not one that parity forbids, and can shrink the spread between polarisations.", "The onsets share the error of HSE06's gap. In our tests on 150 semiconductors to which it gave 1 to 4 eV, HSE06 missed the measured gap by 0.3 eV on average, and was up to about 1 eV too narrow in ionic ones.", "Coordinates of k are in the reciprocal axes of the conventional cell.", "The remaining notes are on the crystal's structure and ground state.", "The gap in r²SCAN+rVV10 is typically 20 to 30% too narrow, by our tests."], "caution": "Some of these results are doubtful; see the notes after them.", "structure": {"cell": {"a": 7.234, "b": 5.608, "c": 6.897, "beta": 107.69}, "sites": [["Rb", "2e", 0, 0.2873, 0.25], ["Cd", "2f", 0.5, 0.989, 0.25], ["Au", "2b", 0.5, 0.5, 0], ["S", "4g", 0.2688, 0.201, 0.9315]], "relaxed_in": "r²SCAN+rVV10", "starting_structure": "a calculated one from the Alexandria database"}, "values": {"refractive_index_at_long_wavelengths": 2.23, "electronic_permittivity": 4.98, "refractive_index_at_589_nm": 2.34, "refractive_index_at_589_nm_by_polarisation": {"nearly perpendicular to the bc plane": 2.32, "at 3° from c": 2.34, "along b": 2.36}, "birefringence_at_long_wavelengths": 0.04, "birefringence_at_589_nm": 0.039, "abbe_number": 15, "onset_of_direct_absorption_at_1_per_μm_eV": 3.65, "onset_above_band_gap_eV": 0.68, "onset_of_direct_absorption_at_10_per_μm_eV": 3.98, "direct_absorption_at_589_nm_per_μm": 0, "efficiency_of_an_ideal_solar_cell_0.5_μm_thick_by_direct_absorption_percent": 0.7}, "ground_state": {"method": "r²SCAN+rVV10", "program": "dft", "energy_above_hull_meV_per_atom": 3, "magnetic_order": "none"}, "notes_on_the_results": {"notes": ["Every transition is moved up by 0.65 eV, which makes the least direct gap 3.44 eV, as in HSE06. The band gap in HSE06 is 2.96 eV, and without phonons nothing is absorbed between the two.", "The transition across r²SCAN+rVV10's least direct gap, at a point near k = (0, 0.07, 0), is forbidden or nearly so: its Kane energy 2|p|²/m is under 0.01 eV. The first transition at that point whose mean Kane energy is 1 eV or more lies 0.51 eV higher.", "Some polarisation reaches 1 per μm at 3.59 eV, and at 3.93 eV all of them do, a spread of 0.34 eV. The first polarisation lies at 3° from c and the last along b, 90° apart.", "Up to 10 eV, the mean ε₂, smoothed by 0.1 eV, has peaks of 7.6 at 5.0 eV and 7.4 at 6.9 eV.", "Sunlight (AM1.5G) offers 2.1 mA/cm² above the band gap of 2.96 eV, of which a film 500 nm thick on a mirror, with no reflection at its front, absorbs 0.3 by direct transitions. With only the radiative loss of a perfect absorber with that gap, a film's efficiency would be 0.7%. With so indirect a gap a real film also absorbs with a phonon's help, as silicon does, and could be far more efficient.", "Spin–orbit coupling, which is left out, narrows the least direct gap by 0.13 eV, and may move the onsets by as much."]}, "run_times": {"this_property": ["HSE06 single point with band energies (10 atoms, 36 k-points, bands at 8 k-points): 34 s on 16 vCPUs (Intel Xeon).", "r²SCAN+rVV10 single point with independent-particle optics (10 atoms, 60 k-points, 30-point k-mesh for the optics, 109 bands, k·p interpolation between the k-points): 65 s on 4 vCPUs (Intel Xeon).", "r²SCAN+rVV10 single point with independent-particle optics (10 atoms, 60 k-points, 1 k-point for the optics, 22 empty bands): 42 s on 4 vCPUs (Intel Xeon).", "Together these used 16 vCPU-minutes."]}}